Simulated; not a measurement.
{"step": "Rh(acac)(cod)* → Rh(cyclo[CH2CH2CHCHCH2CHCHCH])(acac)* + H*", "covered_by": "O*, 8 in the cell, or 5.1 a nm²", "abbreviations": {"acac": "acetylacetonate, C5H7O2", "cod": "1,5-cyclooctadiene, C8H12"}, "face": "Rh(111)", "about": "Part of a network of reactions for the thermal atomic layer deposition of Rh on itself. The slab was cut from the crystal at rev-vdW-DF2's lattice (a = 3.811 Å), and is 6.6 Å thick, with its lowest 50% of atoms held. In rev-vdW-DF2's tests of this slab with Cl, CO and an adatom, a finer k-mesh than the energies' moved an energy of adsorption by up to 0.01 eV (0.6%), a wider cell (where the site was the same) by 0.04 eV (2.1%), and more held layers by 0.06 eV (3.0%), where the percentages are of those energies' mean size. The clean slab has no moment in rev-vdW-DF2, but r²SCAN+rVV10 has a magnetic state that is 3 meV an atom lower, which isn't used.", "method": "Plane-wave PAW DFT in our DFT code. rev-vdW-DF2 made the structures and vibrations, from starts that learned potentials proposed, and r²SCAN+rVV10, optB88-vdW and RPBE are single points on those structures. optB88-vdW is close kin to rev-vdW-DF2, so their agreement shows little. RPBE has no dispersion, so it binds large fragments too weakly, to the slab and to each other. A star marks what is adsorbed. Energies are electronic, with no zero-point energy unless they say so. PET-MAD ran with D3 dispersion. The slab is Rh100, with its lowest 50 atoms held, in a cell of 1.57 nm² by 25 Å, with a dipole correction. Its k-mesh is 2×2 shifted for structures and 3×3 for energies, which are extrapolated from a Gaussian smearing of 0.2 eV. Each energy had a search for lower electronic states. rev-vdW-DF2's also tested for a magnet, and the other methods have spin only where it found one. In a bond or a structure the slab's atoms are marked (s) and the layer's (l), and z is from the slab's highest atom under the layer alone. Atoms count as bonded within 1.22 times the sum of their covalent radii plus 0.1 Å, and hollows of different stacking aren't told apart. Wavenumbers are with the slab held still, so by the reduced mass the stretch of a bond to one of its atoms is too low, by up to about half where that atom is much the lighter. The layer is held still too, so the stretch of a heavy atom's bond to one of its light atoms can be several times too low. The layer's copies are spectators, and whatever the equation names is added to them. Every structure has that same count, which stay whole on the slab but are arranged anew, and its energy is taken against the layer alone, as its own search arranged it, which needn't be the lowest way. What is added can squeeze the spectators into the rest of a small cell, which can cost more than on a wide face at this coverage. Only a metal atom that is added, bare or in a complex, may bond to spectators, and not if one of its ligands is their like. Any other bond to one counts as another species, and so as another step. Whether such a layer would form, or last at a process's temperature, isn't tested here. Each reactant and product is at its lowest found, in a cell of its own with the whole layer. But Rh(acac)(cod)* was sought by landing the free molecule, so a lower form may lie behind a barrier. A path may pass through such a form, and the values still count from the given one.", "the_layer_alone_in_rev-vdW-DF2": {"copies_by_their_bonds": {"O to 3 Rh": 8}}, "search": "The learned potential PET-MAD began 18 scans and 40 guesses with the bonds half made, tried tops in 64 further arrangements of the spectators, and refined the lowest. DFT tried 3 of its lowest paths, and a lower one may exist. Moves between sites, of the spectators too, are taken to be faster than the step.", "known_errors": ["Against 15 barriers of small molecules on Ru, Rh, Ir and NiAl, derived from measurements (three are those of functionals that match molecular beams, one of them RPBE), the mean absolute error was 0.41 eV (46% of the mean size) in rev-vdW-DF2, 0.50 (55%) in r²SCAN+rVV10, 0.35 (39%) in optB88-vdW and 0.16 (18%) in RPBE. On average rev-vdW-DF2 put the 7 from the gas 0.56 eV (77%) too low, the 5 splittings on the surface 0.29 eV (31%) too low and the 3 recombinations 0.28 eV (22%) too high. In rev-vdW-DF2, 29 differences between them of over 0.2 eV (0.87 on average) were 58% off, and 86% had the right sign. So rev-vdW-DF2 missed our pass mark (0.2 eV and 25%, with differences under 50% off and 85% right in sign). RPBE met it. Trends between faces are barely tested. No measured case had a halogen, a precursor or a large ligand, or was on Mo or a silicide.", "In all 26 whole reactions that were checked against tabulated enthalpies (of metal halides, carbonyls and RuO₄), all four methods put the way from the gaseous precursor to the film too far uphill, by a mean 1.6 to 1.9 eV a molecule (47% to 57% of the mean size). Their spread doesn't show this error, and how it's shared among the steps is unknown.", "That check is of clean faces. Among spectators only two values were checked, water's binding among O on Ru and CO's barrier to burning among O on Rh (with 0.44 of a layer, against the measured 0.5), and the mean absolute error was 0.18 eV (20% of the mean size) in rev-vdW-DF2, 0.33 (37%) in r²SCAN+rVV10, 0.18 (21%) in optB88-vdW and 0.27 (30%) in RPBE. These are too few for a pass.", "A lower arrangement may exist. A fragment that is no step's reactant has seldom had such a start.", "Of 161 random states and tops on covered faces, a search twice as long from another seed found one lower by over 0.1 eV for 29 (18%), by 1.12 eV at most, and only a higher one for 25. It found one for 1 of the 2 that had none.", "In 14 random cases with no spin in the narrower cells, VASP's r²SCAN+rVV10 gave the saddles' heights over their two ends within 0.008 eV of this program's on average (1.0% of their mean size), and 0.04 eV at worst."], "outcome": "The top is a saddle that was converged on DFT's forces, with a negative curvature along its mode. DFT relaxations from its two sides gave the structures before and after it. Those could stop at 0.05 eV/Å, so either may be a shelf and no true minimum.", "top_above_the_reactants_eV": {"covered": {"rev-vdW-DF2": 0.93, "r²SCAN+rVV10": 0.84, "optB88-vdW": 1.1, "RPBE": 1.32, "range": "0.48 eV, 46% of their mean size (0.26 eV without RPBE)"}, "clean": {"rev-vdW-DF2": 0.74, "r²SCAN+rVV10": 0.71, "optB88-vdW": 0.89, "RPBE": 1.06}}, "top_above_the_free_molecule_eV": {"covered": {"rev-vdW-DF2": -0.95, "r²SCAN+rVV10": -1.85, "optB88-vdW": -0.9, "RPBE": 2.94, "range": "4.79 eV, 289% of their mean size (0.95 eV without RPBE)", "signs": "differ, but only by RPBE's"}, "clean": {"rev-vdW-DF2": -1.95, "r²SCAN+rVV10": -2.67, "optB88-vdW": -1.85, "RPBE": 1.56}}, "rise_of_the_top_from_the_clean_face_eV": {"rev-vdW-DF2": 1.0, "r²SCAN+rVV10": 0.82, "optB88-vdW": 0.95, "RPBE": 1.38, "range": "0.56 eV, 54% of their mean size (0.18 eV without RPBE)", "signs": "agree"}, "rates": {"about": "By transition-state theory, at kT/h over the highest in free energy of the top and the two sides, with no tunnelling, diffusion or count of equivalent paths. Where two fragments meet, a constant is per site, and is to be multiplied by both coverages. The adsorbate's atoms vibrate harmonically on a rigid slab, with imaginary modes and those under 50 cm⁻¹ raised to that, which understates the entropy of what is loosely bound. They leave out the layer's own vibrations and the entropy of its arrangements. The products apart have no energy here, so no rise to them is counted.", "°C": [200, 300, 400], "forward": {"rev-vdW-DF2_zero_point_change_to_the_top_eV": -0.2, "rev-vdW-DF2_prefactor_over_the_top_at_300_°C_per_s": "1.3e+12", "log10_rate_constant_per_s": {"rev-vdW-DF2": [4.3, 5.7, 6.7], "r²SCAN+rVV10": [5.2, 6.5, 7.4], "optB88-vdW": [2.4, 4.2, 5.4], "RPBE": [0.0, 2.2, 3.7], "range": [5.2, 4.3, 3.7], "range_without_RPBE": [2.8, 2.3, 2.0]}}, "from_the_gas": {"about": "Of an ideal gas that is trapped at every collision, and then either leaves or takes this step, on 15 sites a nm². It assumes a free way to where the path begins, which may be a ready hole in the layer, so the real chance may be orders of magnitude lower.", "collisions_per_site_and_s_at_10_Pa": [4600.0, 4200.0, 3800.0], "log10_chance_per_collision_if_the_way_in_is_free": {"rev-vdW-DF2": [0.0, 0.0, -0.1], "r²SCAN+rVV10": [0.0, 0.0, 0.0], "optB88-vdW": [0.0, 0.0, -0.2], "RPBE": [-37.4, -32.2, -28.5], "range": [37.4, 32.2, 28.5], "range_without_RPBE": [0.0, 0.0, 0.2]}}}, "in_rev-vdW-DF2": {"apart": {"Rh(acac)(cod)*": "Rh to 2 Rh; C to 1 Rh (×3); O to 1 Rh (×2)"}, "along_the_path": {"before": {"eV_against_the_top_on_the_structures_mesh": -0.8, "parting_C23–H24_Å": 1.12, "bonded": "Rh to 2 Rh; C to 1 Rh (×3); O to 1 Rh (×2)"}, "top": {"eV_against_the_top_on_the_structures_mesh": 0.0, "parting_C23–H24_Å": 1.59, "bonded": "Rh to 2 Rh; C to 1 Rh (×4); O to 1 Rh (×2); H to 2 Rh; H to 1 Rh"}, "after": {"eV_against_the_top_on_the_structures_mesh": -0.3, "parting_C23–H24_Å": 2.27, "bonded": "Rh to 2 Rh; C to 1 Rh (×5); O to 1 Rh (×2); H to 3 Rh; H to 1 Rh"}}, "at_the_top": {"bonds_to_the_slab_Å": {"Rh1–Rh(s)": [2.86, 2.87], "C6–Rh(s)": [2.25], "O7–Rh(s)": [2.17], "C8–Rh(s)": [2.19], "C10–Rh(s)": [2.16], "O15–Rh(s)": [2.12], "C23–Rh(s)": [2.37], "H24–Rh(s)": [1.67, 1.92], "H27–Rh(s)": [1.97]}, "own_bonds_Å": {"C2–C6": 1.51, "Rh1–O7": 2.11, "C6–O7": 1.36, "C6–C8": 1.44, "C8–C10": 1.47, "C10–C11": 1.52, "Rh1–O15": 2.13, "C10–O15": 1.39, "Rh1–C16": 2.13, "Rh1–C18": 2.17, "C16–C18": 1.42, "C18–C20": 1.52, "C20–C23": 1.53, "Rh1–C26": 2.15, "C23–C26": 1.49, "Rh1–C28": 2.1, "C26–C28": 1.43, "C28–C30": 1.52, "C16–C33": 1.51, "C30–C33": 1.54}, "bader_charge_e": -0.18, "bader_charges_e": {"Rh1": 0.63, "C2": 0.02, "C6": 0.51, "O7": -1.02, "C8": -0.09, "C10": 0.45, "C11": 0.02, "O15": -0.99, "C16": -0.06, "C18": -0.1, "C20": 0.04, "C23": -0.09, "C26": -0.12, "C28": -0.06, "C30": 0.06, "C33": 0.06}, "work_function_eV": {"the_layer_alone": 6.08, "with_it": 4.43}, "wavenumbers_cm-1": "791i 54 78 93 94 111 123 127 158 173 190 198 231 244 246 250 254 282 303 319 326 349 358 373 386 408 420 440 475 483 521 532 559 569 583 637 669 690 775 798 801 818 825 847 854 882 896 898 932 933 956 979 987 990 992 997 1011 1029 1058 1067 1138 1147 1162 1183 1188 1207 1214 1235 1254 1273 1284 1316 1330 1343 1348 1353 1388 1395 1398 1414 1420 1420 1421 1430 1453 1466 1645 2546 2875 2895 2904 2933 2941 2962 2963 2968 2984 2986 2999 3009 3021 3027 3030 3032 3042", "to_the_nearest_spectators_Å": ["H22–O(l) 2.17", "H25–O(l) 2.56", "H9–O(l) 2.68"], "structure_Å": "Rh1 0.00 0.00 2.44; C2 -1.84 3.81 2.83; H3 -1.53 3.67 3.88; H4 -1.12 4.52 2.38; H5 -2.85 4.25 2.80; C6 -1.78 2.47 2.14; O7 -0.50 2.01 2.05; C8 -2.98 1.67 2.09; H9 -3.86 2.17 2.50; C10 -3.14 0.21 1.98; C11 -4.10 -0.43 2.97; H12 -3.66 -0.37 3.99; H13 -4.26 -1.49 2.73; H14 -5.06 0.09 2.98; O15 -1.97 -0.54 1.83; C16 1.07 0.74 4.12; H17 0.84 1.81 4.18; C18 2.02 0.37 3.14; H19 2.45 1.19 2.55; C20 2.85 -0.91 3.18; H21 2.96 -1.27 4.22; H22 3.87 -0.70 2.83; C23 2.22 -2.01 2.33; H24 2.40 -1.02 1.10; H25 2.69 -3.00 2.45; C26 0.73 -2.02 2.46; H27 0.19 -2.78 1.82; C28 -0.03 -1.73 3.63; H29 -1.07 -2.09 3.59; C30 0.52 -1.55 5.04; H31 -0.20 -1.98 5.75; H32 1.45 -2.13 5.16; C33 0.73 -0.06 5.36; H34 1.51 0.08 6.13; H35 -0.20 0.36 5.78; Rh(s) -1.29 -0.01 -0.11; Rh(s) 1.39 0.11 -0.07; Rh(s) -2.63 2.41 0.06; Rh(s) 0.01 2.35 -0.03; Rh(s) -3.96 0.05 0.00; Rh(s) 2.70 -2.27 0.03; Rh(s) 0.03 -2.31 -0.09; O(l) 5.33 -0.69 1.22; O(l) 2.75 -5.27 1.25; O(l) -5.37 4.00 1.24"}}, "notes": ["In RPBE the reactant lies above the free molecule at this structure, so barriers and rates from that state mean little there."], "doubts": ["The barrier to getting through the layer from the gas has no estimate here, and may be what limits this step."], "run_times": ["a search for a fragment's layers with the learned potential PET-MAD (133 atoms): 1,316 s on 16 vCPUs (AMD EPYC).", "anneals by molecular dynamics, and relaxations with a learned potential, and not DFT (108 atoms): 112 s on one shared H100.", "relaxations with a learned potential, and not DFT (108 atoms): 1 s on one shared H100.", "rev-vdW-DF2 relaxation of a slab in our DFT code, 4 runs (108 atoms): 73 to 109 s each on 16 vCPUs (AMD EPYC).", "rev-vdW-DF2 single point on a slab in our DFT code, with a search for lower electronic states, 4 runs (108 to 143 atoms): 47 to 1,911 s each on 16 vCPUs (AMD EPYC, Intel Xeon).", "a search for a fragment's poses with the learned potential PET-MAD (135 atoms): 2,110 s on 16 vCPUs (AMD EPYC).", "a search for a step's saddles with the learned potential PET-MAD, 2 runs (135 to 143 atoms): 2,109 to 2,829 s each on 16 vCPUs (AMD EPYC, Intel Xeon).", "a search for a fragment's poses among spectators with the learned potential PET-MAD (143 atoms): 2,056 s on 16 vCPUs (AMD EPYC).", "rev-vdW-DF2 search for a saddle and its ends in our DFT code, with the learned potential PET-MAD choosing the steps (143 atoms): 2,017 s on 16 vCPUs (AMD EPYC).", "r²SCAN+rVV10 single point on a slab in our DFT code, with a search for lower electronic states, 2 runs (108 to 143 atoms): 278 to 598 s each on 16 vCPUs (AMD EPYC, Intel Xeon).", "optB88-vdW single point on a slab in our DFT code, with a search for lower electronic states, 2 runs (108 to 143 atoms): 90 to 291 s each on 16 vCPUs (AMD EPYC, Intel Xeon).", "RPBE single point on a slab in our DFT code, with a search for lower electronic states, 2 runs (108 to 143 atoms): 76 to 191 s each on 16 vCPUs (AMD EPYC, Intel Xeon).", "rev-vdW-DF2 force constants of an adsorbate by finite differences in our DFT code, 6 runs (143 atoms): 1,376 to 4,351 s each on 16 vCPUs (AMD EPYC, Intel Xeon)."]}